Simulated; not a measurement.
{"material": "amorphous SiO₂/largely crystalline HfO₂ with an oxide layer of 75% Pb and 25% Th", "family": "dipole layers between amorphous silica and largely crystalline hafnia", "design": {"dopant": "Pb", "codopant": "Th", "share": 25}, "added_cations_1e14_per_cm2": {"Pb": 5.44, "Th": 1.81}, "method": "Learned potentials made this structure. NEP89 quenched the two films, and PET-MAD relaxed them, and then, with every mass set to 25 u, melted the middle of the stack at 5000 K, held it at 3200 K for 4.5 ps, cooled it to 1400 K in 9 ps and then to 100 K, and relaxed it. r²SCAN at 500 eV (PAW, Γ point, dipole correction) then relaxed it for up to 12 steps, towards 0.12 eV/Å. Atoms tagged 0 stayed where the potentials put them, and those tagged 2 moved as one body. The undoped stacks' and crystalline oxides' values were calculated beforehand in the DFT code, with the same PAW files. A threshold shift is the vacuum step of a blank, which is the same stack with a layer of HfO₂, less this stack's.", "check_against_measurements": "This method missed its check: for six elements, differences between mean shifts were 0.32 V off, where 0.25 was allowed and predicting no change gives 0.44. That supports a large change's direction, and not its size. The other quantities are unchecked. No measured shift was compared for Pb. No measured shift was compared for Th.", "limits": "There is no silicon channel, gate metal or fixed charge, and the layer was put at the interface by hand. The potentials have no explicit long-range electrostatics. PET-MAD's energies favour large dipoles more than r²SCAN's do, so it probably exaggerates differences between layers. The slab's free faces can set its gap. The melt's height is fixed by an assumed volume for each oxide, which the added thickness mostly repeats.", "note": "This is one small glass. Its step scatters from glass to glass by 0.6 to 1.2 V, depending on the layer, so only the mean of many is a prediction. A state's shares are as the DFT code divides it among the atoms, and another division would give other shares.", "zero_of_the_shifts": "The blank only adds HfO₂ to HfO₂, which should shift nothing, yet its vacuum step lies 0.26 ± 0.05 V from that of the stack with no layer, for an unknown cause. So the zero of these shifts is unsure by about that much, and those from the blank were mostly more negative than the measured ones.", "threshold_shift_of_all_cells_V": {"mean": -0.705, "standard_error": 0.078, "cells": 128, "mean_from_the_stack_with_no_layer": -0.44}, "r2SCAN": {"vacuum_step_hafnia_less_silica_eV": 0.018, "slab_gap_eV": 3.675, "highest_filled_state_shares": {"O": 0.93, "Si": 0.0, "Hf": 0.05, "Pb": 0.02, "Th": 0.0}, "lowest_empty_state_shares": {"O": 0.41, "Si": 0.02, "Hf": 0.03, "Pb": 0.5, "Th": 0.04}, "threshold_shift_V": -1.693, "largest_force_left_eV_per_angstrom": 0.098, "dopants": {"Pb": {"effective_coordination_number": 3.06, "oxygen_bond_angstrom": 2.325, "share_of_its_oxygens_on_Si": 0.5, "share_of_its_oxygens_on_Hf": 0.5}, "Th": {"effective_coordination_number": 6.74, "oxygen_bond_angstrom": 2.399, "share_of_its_oxygens_on_Si": 0.23, "share_of_its_oxygens_on_Hf": 0.69}}, "Si_O_Si_bridges": 44, "oxygens_on_one_Si": 8, "O_O_bonds": 0}, "structure_from_the_learned_potentials": {"cell_angstrom": [10.5, 10.5, 30.0], "elements": "O O O Si O O O Si Si Si O O O O Si O O O O O O O O O O Si Si O O O Si Si O Si O O Si O O O Si Si Si O Si O O Si O O O O O O O O Si O Si O O Si Si O Si O Si Si O Si O O O Hf O O Hf O O Hf O O O Hf O O Hf Hf Hf O O Hf Hf O O O Hf Hf O O O O O O O Hf O Hf Hf Hf O O O O O O O Hf O O Hf O O Hf O Hf O O O Hf Hf O Hf O O O O O O O O Hf Hf O O Pb Pb O Pb Pb O O O O Pb Th Th O O O O Pb", "tags": "100111011010110110000010100110101110001000001010011100100010110000110111221221111112122221112211212222122111121212221111221121111111212112222121111111111111111111", "positions_angstrom": [[5.999, 1.198, 11.334], [8.244, 7.063, 5.273], [1.873, 1.411, 7.092], [7.046, 4.059, 13.822], [0.371, 10.039, 11.437], [2.316, 6.325, 10.3], [1.326, 9.439, 7.361], [5.539, 4.714, 9.261], [10.396, 2.953, 9.603], [7.905, 9.722, 8.568], [0.388, 3.478, 14.737], [9.821, 8.393, 6.551], [6.218, 9.373, 12.453], [2.348, 1.13, 11.179], [4.308, 3.884, 6.481], [9.812, 1.984, 10.725], [7.402, 5.126, 19.601], [9.495, 9.501, 8.898], [7.973, 9.884, 5.357], [5.726, 4.216, 5.758], [7.394, 2.097, 5.625], [3.8, 10.243, 7.586], [10.419, 1.493, 13.134], [7.485, 3.846, 7.674], [6.951, 5.653, 9.147], [7.238, 3.66, 6.061], [0.405, 1.994, 6.841], [1.52, 3.184, 9.834], [4.74, 5.518, 10.463], [1.698, 5.361, 7.828], [3.426, 5.895, 11.41], [2.68, 9.256, 8.209], [3.972, 2.991, 11.217], [1.979, 10.072, 11.23], [9.114, 1.53, 15.296], [7.784, 0.582, 7.687], [1.443, 4.853, 6.297], [3.001, 4.612, 5.787], [6.514, 3.498, 15.253], [8.394, 4.509, 5.283], [8.338, 4.94, 8.532], [3.43, 1.327, 7.481], [1.965, 6.646, 8.767], [0.536, 7.417, 8.824], [6.924, 10.365, 11.42], [4.382, 4.26, 8.085], [9.448, 4.306, 9.554], [0.031, 8.687, 7.954], [7.431, 8.528, 7.529], [2.417, 9.501, 9.791], [2.749, 9.391, 12.458], [4.341, 8.814, 14.5], [0.649, 3.451, 6.204], [0.347, 5.81, 5.494], [7.045, 9.72, 9.92], [4.195, 2.248, 6.394], [9.213, 5.822, 5.809], [9.158, 5.789, 7.436], [5.576, 2.75, 11.301], [9.852, 1.128, 5.961], [2.706, 4.974, 12.478], [9.891, 0.784, 11.792], [8.248, 0.815, 6.133], [3.086, 7.684, 8.148], [8.273, 8.459, 6.114], [10.147, 2.132, 8.236], [3.3, 8.178, 13.439], [2.869, 2.326, 10.246], [3.798, 1.894, 8.954], [9.704, 2.529, 14.176], [6.978, 5.674, 13.786], [4.093, 7.172, 12.291], [9.167, 1.005, 22.452], [5.244, 9.841, 23.152], [2.269, 6.256, 19.032], [3.97, 2.699, 24.35], [5.443, 6.162, 22.84], [5.037, 8.068, 19.047], [9.541, 7.915, 22.06], [1.71, 4.536, 20.443], [2.952, 8.31, 16.987], [10.366, 5.591, 20.711], [5.068, 9.733, 21.093], [2.863, 7.724, 24.096], [5.052, 6.005, 20.59], [1.075, 4.375, 22.657], [5.337, 2.629, 22.81], [7.797, 0.962, 23.988], [0.406, 6.371, 22.64], [5.625, 5.422, 17.736], [2.154, 1.352, 19.42], [5.37, 4.163, 19.436], [2.623, 4.378, 23.959], [3.424, 9.679, 24.545], [8.897, 3.775, 22.138], [7.157, 6.896, 21.814], [0.005, 2.573, 22.917], [0.081, 1.615, 19.176], [6.042, 8.11, 23.641], [6.892, 5.949, 24.337], [3.829, 4.282, 22.314], [6.357, 4.347, 22.433], [0.389, 3.943, 18.83], [8.757, 9.483, 23.95], [1.169, 8.32, 23.187], [8.916, 9.376, 18.861], [8.545, 3.454, 13.501], [3.258, 0.181, 20.557], [9.048, 4.174, 20.172], [8.018, 7.584, 23.511], [8.624, 2.335, 19.37], [9.166, 2.632, 24.469], [10.196, 10.317, 20.272], [1.492, 2.708, 24.522], [1.593, 6.133, 24.401], [1.147, 0.716, 22.981], [9.473, 0.468, 17.722], [6.719, 7.246, 19.881], [3.536, 0.69, 16.514], [3.383, 3.77, 19.478], [10.254, 9.812, 22.388], [3.897, 7.752, 22.438], [7.949, 7.634, 18.339], [3.301, 2.155, 17.837], [6.181, 0.019, 24.727], [1.446, 7.254, 17.526], [2.372, 9.023, 20.294], [7.054, 0.05, 18.339], [7.549, 9.219, 20.419], [3.441, 7.341, 20.347], [0.552, 3.921, 16.748], [4.528, 0.473, 19.024], [7.929, 4.275, 23.835], [0.749, 5.871, 16.293], [6.46, 0.9, 22.423], [2.191, 6.234, 21.495], [0.491, 2.723, 20.907], [6.691, 2.714, 24.318], [9.322, 6.008, 23.847], [3.847, 0.902, 22.474], [4.048, 5.99, 24.359], [6.357, 0.476, 20.182], [2.722, 1.098, 24.12], [8.979, 3.85, 16.93], [5.34, 2.774, 17.852], [4.458, 4.927, 15.896], [0.841, 5.69, 13.486], [5.719, 2.448, 20.595], [6.511, 7.081, 12.044], [4.945, 0.459, 14.017], [6.075, 3.478, 12.633], [0.023, 8.52, 17.886], [2.733, 3.76, 16.728], [1.032, 1.911, 17.277], [7.728, 5.826, 16.768], [4.837, 9.466, 17.113], [7.509, 1.92, 16.921], [8.404, 0.21, 11.966], [6.263, 0.276, 15.795], [2.1, 7.388, 14.111], [6.166, 3.38, 9.941], [0.484, 0.092, 16.079]]}, "structure_after_r2SCAN": {"cell_angstrom": [10.5, 10.5, 30.0], "elements": "O O O Si O O O Si Si Si O O O O Si O O O O O O O O O O Si Si O O O Si Si O Si O O Si O O O Si Si Si O Si O O Si O O O O O O O O Si O Si O O Si Si O Si O Si Si O Si O O O Hf O O Hf O O Hf O O O Hf O O Hf Hf Hf O O Hf Hf O O O Hf Hf O O O O O O O Hf O Hf Hf Hf O O O O O O O Hf O O Hf O O Hf O Hf O O O Hf Hf O Hf O O O O O O O O Hf Hf O O Pb Pb O Pb Pb O O O O Pb Th Th O O O O Pb", "tags": "100111011010110110000010100110101110001000001010011100100010110000110111221221111112122221112211212222122111121212221111221121111111212112222121111111111111111111", "positions_angstrom": [[5.938, 1.125, 11.367], [8.244, 7.063, 5.273], [1.873, 1.411, 7.092], [7.012, 3.959, 13.826], [0.349, 9.986, 11.399], [2.313, 6.315, 10.292], [1.326, 9.439, 7.361], [5.528, 4.683, 9.288], [10.391, 2.941, 9.612], [7.905, 9.722, 8.568], [0.333, 3.313, 14.729], [9.821, 8.393, 6.551], [6.225, 9.229, 12.405], [2.286, 1.128, 11.145], [4.308, 3.884, 6.481], [9.807, 1.956, 10.718], [7.276, 4.864, 19.569], [9.495, 9.501, 8.898], [7.973, 9.884, 5.357], [5.726, 4.216, 5.758], [7.394, 2.097, 5.625], [3.8, 10.243, 7.586], [10.381, 1.382, 13.119], [7.485, 3.846, 7.674], [6.944, 5.623, 9.164], [7.238, 3.66, 6.061], [0.405, 1.994, 6.841], [1.512, 3.19, 9.818], [4.714, 5.479, 10.475], [1.698, 5.361, 7.828], [3.396, 5.868, 11.425], [2.68, 9.256, 8.209], [3.952, 2.959, 11.224], [1.96, 10.062, 11.218], [9.045, 1.363, 15.26], [7.784, 0.582, 7.687], [1.443, 4.853, 6.297], [3.001, 4.612, 5.787], [6.443, 3.353, 15.226], [8.394, 4.509, 5.283], [8.338, 4.94, 8.532], [3.43, 1.327, 7.481], [1.965, 6.646, 8.767], [0.536, 7.417, 8.824], [6.87, 10.291, 11.423], [4.382, 4.26, 8.085], [9.447, 4.297, 9.548], [0.031, 8.687, 7.954], [7.431, 8.528, 7.529], [2.411, 9.496, 9.78], [2.76, 9.394, 12.429], [4.301, 8.771, 14.496], [0.649, 3.451, 6.204], [0.347, 5.81, 5.494], [7.013, 9.719, 9.887], [4.195, 2.248, 6.394], [9.213, 5.822, 5.809], [9.158, 5.789, 7.436], [5.55, 2.684, 11.302], [9.852, 1.128, 5.961], [2.669, 4.938, 12.476], [9.855, 0.724, 11.759], [8.248, 0.815, 6.133], [3.086, 7.684, 8.148], [8.273, 8.459, 6.114], [10.147, 2.132, 8.236], [3.271, 8.162, 13.412], [2.851, 2.322, 10.244], [3.798, 1.894, 8.954], [9.641, 2.388, 14.17], [6.994, 5.577, 13.844], [4.068, 7.141, 12.294], [8.998, 0.733, 22.39], [5.075, 9.57, 23.091], [2.154, 6.03, 18.953], [3.801, 2.427, 24.289], [5.274, 5.891, 22.778], [4.915, 7.835, 18.981], [9.375, 7.649, 21.987], [1.594, 4.265, 20.411], [2.84, 8.189, 16.959], [10.24, 5.32, 20.642], [4.904, 9.469, 21.018], [2.694, 7.453, 24.035], [4.898, 5.754, 20.519], [0.906, 4.103, 22.596], [5.168, 2.357, 22.748], [7.628, 0.691, 23.927], [0.237, 6.1, 22.578], [5.537, 5.194, 17.693], [2.044, 1.12, 19.366], [5.258, 3.921, 19.406], [2.454, 4.106, 23.898], [3.255, 9.408, 24.484], [8.732, 3.504, 22.068], [6.983, 6.64, 21.749], [-0.164, 2.302, 22.855], [-0.018, 1.362, 19.101], [5.874, 7.839, 23.58], [6.723, 5.678, 24.276], [3.66, 4.011, 22.253], [6.189, 4.076, 22.372], [0.309, 3.684, 18.775], [8.588, 9.212, 23.889], [1.0, 8.048, 23.126], [8.785, 9.14, 18.808], [8.492, 3.321, 13.492], [3.111, -0.088, 20.49], [8.93, 3.915, 20.118], [7.849, 7.312, 23.45], [8.519, 2.104, 19.254], [8.997, 2.36, 24.408], [10.068, 10.078, 20.201], [1.323, 2.436, 24.461], [1.425, 5.862, 24.34], [0.978, 0.444, 22.92], [9.387, 0.222, 17.648], [6.579, 6.996, 19.823], [3.527, 0.528, 16.375], [3.272, 3.52, 19.4], [10.086, 9.541, 22.327], [3.728, 7.48, 22.377], [7.811, 7.397, 18.289], [3.231, 1.923, 17.804], [6.012, -0.252, 24.666], [1.366, 7.079, 17.47], [2.222, 8.77, 20.199], [6.96, -0.181, 18.304], [7.418, 8.973, 20.374], [3.293, 7.087, 20.297], [0.538, 3.724, 16.724], [4.388, 0.222, 18.939], [7.76, 4.004, 23.774], [0.803, 5.67, 16.185], [6.291, 0.629, 22.362], [2.045, 5.973, 21.439], [0.34, 2.462, 20.846], [6.522, 2.443, 24.257], [9.153, 5.736, 23.786], [3.678, 0.631, 22.413], [3.879, 5.719, 24.298], [6.212, 0.213, 20.138], [2.554, 0.827, 24.059], [8.934, 3.683, 16.878], [5.267, 2.546, 17.815], [4.37, 4.762, 15.871], [0.822, 5.628, 13.592], [5.578, 2.182, 20.539], [6.512, 6.997, 12.067], [4.7, 0.545, 14.24], [6.053, 3.457, 12.602], [-0.128, 8.252, 17.819], [2.694, 3.521, 16.669], [0.96, 1.682, 17.196], [7.667, 5.619, 16.696], [4.778, 9.24, 17.079], [7.444, 1.749, 16.923], [8.365, 0.169, 11.912], [6.205, 0.155, 15.786], [2.018, 7.413, 14.032], [6.134, 3.325, 9.937], [0.357, -0.118, 15.976]]}, "run_times": ["melt and quench of 2 cells with the learned potential PET-MAD, 64 runs (162 atoms): 2,107 to 6,017 s each on 4 vCPUs (AMD EPYC, Intel Xeon).", "r²SCAN relaxation, 128 runs (162 atoms): 150 to 1,161 s each on 16 vCPUs (AMD EPYC, Intel Xeon).", "HSE06 single point, 4 runs (162 atoms): 513 to 1,019 s each on 16 vCPUs (AMD EPYC, Intel Xeon)."]}